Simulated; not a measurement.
{"formula": "Pd2V3TeS6", "space_group": "P-62m", "property": "plasma frequency and Fermi velocity", "method": {"name": "r²SCAN", "program": "The DFT code and BoltzTraP2 26.3.1", "known_error": "In our tests on 28 metals, its plasma frequencies missed the measured ones by 13% in the median and were mostly too high, most of all in the magnets Fe and FeSn, at 1.7 and 2.6 times the measured."}, "notes": ["BoltzTraP2 interpolated the bands from 549 irreducible k-points. The sums over the Fermi surface are at 300 K, without spin–orbit coupling. The plasma frequency is Drude's, unscreened. All electrons are taken to have one mean free path λ, which isn't calculated. Correlations that make electrons heavier are left out."], "values": {"plasma_frequency_eV": 2.23, "rms_fermi_velocity_1e5_m_per_s": 2.52, "resistivity_times_mean_free_path_1e-16_ohm_m2": 26.8, "lowest_plasma_frequency_eV": 1.34, "highest_plasma_frequency_eV": 2.56, "resistivity_times_mean_free_path_along_best_axis_1e-16_ohm_m2": 21.0, "resistivity_times_mean_free_path_along_worst_axis_1e-16_ohm_m2": 60.3}, "structure": {"cell": {"a": 5.454, "c": 7.773}, "sites": [["Pd", "2c", "1/3", "2/3", 0], ["V", "3g", 0.3487, 0, 0.5], ["Te", "1a", 0, 0, 0], ["S", "2e", 0, 0, 0.3303], ["S", "4h", "1/3", "2/3", 0.3061]], "relaxed_in": "r²SCAN", "starting_structure": "a calculated one, made by putting other elements into a structure from the Materials Project or the Crystallography Open Database and relaxing it with the learned potential PET-OMat"}, "ground_state": {"method": "r²SCAN", "program": "dft", "energy_above_hull_meV_per_atom": 102, "magnetic_order": "none"}, "notes_on_the_results": {"notes": ["The plasma frequency is 2.56 eV in the ab plane and 1.34 along c, with a root mean square of 2.23. On their own k-mesh, these sums have 0.50 states per eV and atom at the Fermi level.", "The resistivity times λ is 21.0 × 10⁻¹⁶ Ω m² in the ab plane and 60.3 along c, with a harmonic mean of 26.8."]}, "run_times": {"this_property": ["r²SCAN single point with band energies (12 atoms, 245 k-points, bands at 48 k-points): 31 s on 4 vCPUs (Intel Xeon).", "r²SCAN single point with band energies, 6 runs (12 atoms, 245 k-points): from 13 s (bands at 95 k-points) to 45 s (bands at 231 k-points) on 16 vCPUs (Intel Xeon), summing to 3.1 min.", "BoltzTraP2, band interpolation and Boltzmann transport, 4 runs (12 atoms, 6 bands): from 3 s (48 irreducible k-points) to 5 s (549 irreducible k-points) on 4 vCPUs (Intel Xeon), summing to 15 s.", "Together these used 53 vCPU-minutes."]}}